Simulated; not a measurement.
{"material": "amorphous SiO₂/largely crystalline HfO₂ with an oxide layer of U, at 3.6×10¹⁴ cations/cm²", "family": "thinner and thicker dipole layers between amorphous silica and largely crystalline hafnia", "design": {"dopant": "U", "codopant": null, "share": 50, "cations": 4}, "added_cations_1e14_per_cm2": {"U": 3.63}, "method": "Learned potentials made this structure. NEP89 quenched the two films, and PET-MAD relaxed them, and then, with every mass set to 25 u, melted the middle of the stack at 5000 K, held it at 3200 K for 4.5 ps, cooled it to 1400 K in 9 ps and then to 100 K, and relaxed it. r²SCAN at 500 eV (PAW, Γ point, dipole correction) then relaxed it for up to 12 steps, towards 0.12 eV/Å. Atoms tagged 0 stayed where the potentials put them, and those tagged 2 moved as one body. The undoped stacks' and crystalline oxides' values were calculated beforehand in the DFT code, with the same PAW files. A threshold shift is the vacuum step of a blank, which is the same stack with a layer of HfO₂, less this stack's. The blank's layer has as many cations as this one. What HSE06 adds to the blank is taken from a blank with eight. No cell was tested for whether bonds still join the silica to the hafnia.", "check_against_measurements": "At this dose the method failed its check. With La, Al and Y, mean shifts from the blank were 0.165 V off, where predicting no shift gives 0.166, though the three came out in the measured order. From the stack with no layer, which wasn't the check's zero, they were 0.05 V off. The measured values were interpolated or scaled from other doses, and the other elements and quantities are unchecked at this one. No measured shift was compared for U.", "limits": "There is no silicon channel, gate metal or fixed charge, and the layer was put at the interface by hand. The potentials have no explicit long-range electrostatics. PET-MAD's energies favour large dipoles more than r²SCAN's do, so it probably exaggerates differences between layers. The slab's free faces can set its gap. The melt's height is fixed by an assumed volume for each oxide, which the added thickness mostly repeats.", "note": "This is one small glass. Its step scatters from glass to glass by 0.6 to 1.2 V, depending on the layer, so only the mean of many is a prediction. A state's shares are as the DFT code divides it among the atoms, and another division would give other shares.", "zero_of_the_shifts": "The blank only adds HfO₂ to HfO₂, which should shift nothing, yet its vacuum step lies 0.21 ± 0.05 V from that of the stack with no layer, for an unknown cause. So the zero of these shifts is unsure by about that much, and those from the blank were mostly more negative than the measured ones.", "threshold_shift_of_all_cells_V": {"mean": -0.295, "standard_error": 0.068, "cells": 122, "mean_from_the_stack_with_no_layer": -0.094}, "r2SCAN": {"vacuum_step_hafnia_less_silica_eV": -1.209, "slab_gap_eV": 0.96, "highest_filled_state_shares": {"O": 0.69, "Si": 0.02, "Hf": 0.0, "U": 0.29}, "lowest_empty_state_shares": {"O": 0.07, "Si": 0.0, "Hf": 0.0, "U": 0.92}, "threshold_shift_V": -0.133, "largest_force_left_eV_per_angstrom": 0.354, "dopants": {"U": {"effective_coordination_number": 4.27, "oxygen_bond_angstrom": 1.982, "share_of_its_oxygens_on_Si": 0.29, "share_of_its_oxygens_on_Hf": 0.59}}, "Si_O_Si_bridges": 40, "oxygens_on_one_Si": 16, "O_O_bonds": 0}, "structure_from_the_learned_potentials": {"cell_angstrom": [10.5, 10.5, 29.0], "elements": "O O O O O Si Si O Si Si Si O Si Si O O O Si O Si Si O O Si Si Si O O O O O Si O O O O O O O O Si O O O Si O O O O O O O O Si O O O Si Si O Si Si Si O Si O Si O O O O O Hf O O O Hf O Hf O O O O O O O Hf O O O Hf Hf O O O O Hf O O O O O O Hf Hf O Hf O Hf O O Hf O O Hf Hf O O Hf O Hf O Hf O Hf O Hf O O Hf O Hf O O Hf O O O O O O O Hf Hf O O O O O O O U O U U O O O O U", "tags": "1010110000001111001011010011000100110011101000010101110010110100101101102112222212121122122122212121111111122221112221122112111222121212212112111111111111111111", "positions_angstrom": [[1.402, 7.974, 9.346], [6.463, 9.793, 5.496], [4.113, 0.523, 10.841], [7.145, 3.904, 5.877], [6.889, 2.347, 13.493], [9.222, 0.778, 9.244], [5.062, 9.721, 6.334], [4.737, 3.018, 6.42], [2.286, 0.317, 6.414], [1.471, 7.931, 7.683], [6.609, 5.971, 8.769], [3.157, 4.156, 8.15], [5.137, 5.623, 18.333], [2.306, 7.382, 10.588], [7.399, 8.082, 13.714], [1.769, 9.073, 14.328], [5.326, 6.929, 8.395], [5.747, 4.28, 6.612], [3.829, 7.935, 17.701], [3.699, 2.698, 7.61], [1.449, 0.094, 14.915], [5.299, 2.872, 11.347], [3.79, 0.089, 5.778], [4.065, 0.93, 16.046], [8.681, 3.822, 6.445], [6.807, 9.943, 8.763], [10.059, 8.675, 12.997], [4.972, 4.194, 13.62], [4.597, 8.189, 6.224], [6.177, 4.528, 8.163], [0.676, 4.201, 8.789], [4.178, 2.134, 10.42], [8.748, 3.639, 8.065], [8.982, 10.395, 5.557], [9.114, 4.659, 10.449], [6.71, 5.931, 10.334], [1.889, 9.407, 7.125], [8.011, 6.479, 8.049], [9.751, 2.143, 9.962], [7.579, 0.844, 9.076], [2.223, 4.322, 9.476], [4.516, 2.015, 8.829], [9.399, 9.107, 15.698], [9.978, 0.842, 7.773], [9.97, 1.032, 6.157], [5.452, 10.163, 7.873], [8.366, 7.775, 5.734], [2.768, 3.065, 10.441], [2.732, 6.909, 7.43], [4.85, 2.322, 16.217], [0.962, 0.732, 5.55], [0.349, 6.781, 14.549], [3.677, 8.326, 10.634], [0.924, 7.93, 13.508], [9.45, 2.54, 5.798], [2.49, 1.681, 7.287], [8.619, 6.938, 11.572], [7.912, 9.303, 6.075], [4.733, 9.517, 11.052], [6.244, 9.313, 10.191], [9.066, 6.73, 6.789], [7.965, 5.458, 11.242], [4.341, 6.862, 7.085], [4.889, 5.607, 6.18], [6.069, 3.465, 12.699], [9.337, 5.275, 6.107], [9.729, 3.65, 9.344], [0.31, 0.772, 14.037], [0.046, 7.358, 7.119], [2.469, 5.762, 10.234], [1.668, 7.455, 12.11], [7.828, 9.237, 7.709], [9.563, 9.331, 21.964], [8.912, 5.762, 19.826], [9.635, 3.082, 12.894], [0.176, 0.582, 21.684], [6.894, 7.581, 23.055], [5.743, 2.331, 23.494], [4.304, 2.33, 21.974], [2.935, 9.323, 23.437], [9.343, 0.523, 17.954], [0.491, 5.832, 23.5], [2.842, 0.949, 14.981], [5.744, 5.835, 23.494], [1.501, 9.515, 19.364], [5.164, 5.688, 16.694], [6.895, 4.082, 23.06], [2.934, 5.826, 23.448], [10.449, 3.018, 15.679], [0.176, 4.08, 21.688], [9.56, 2.332, 21.967], [2.677, 7.681, 19.274], [2.898, 0.58, 21.489], [5.424, 4.08, 21.678], [2.935, 2.322, 23.453], [9.4, 2.372, 19.82], [9.562, 5.832, 21.963], [9.334, 9.185, 19.785], [0.491, 2.329, 23.504], [1.019, 0.07, 16.525], [4.074, 9.4, 19.815], [6.196, 4.387, 18.661], [4.164, 5.982, 19.693], [5.454, 9.069, 17.849], [0.502, 4.9, 15.836], [3.831, 4.163, 18.088], [5.527, 8.629, 14.432], [5.425, 7.578, 21.669], [4.306, 5.828, 21.974], [2.901, 7.568, 21.488], [8.182, 2.335, 23.432], [8.065, 3.928, 19.386], [1.497, 2.197, 19.015], [8.97, 7.611, 17.659], [1.643, 7.577, 23.073], [1.642, 4.077, 23.08], [8.151, 4.081, 21.475], [1.607, 6.013, 19.605], [4.213, 5.27, 15.059], [8.151, 0.586, 21.475], [6.892, 0.582, 23.058], [4.395, 7.087, 14.348], [2.771, 0.61, 19.412], [8.182, 9.332, 23.425], [2.309, 4.23, 19.307], [4.067, 2.194, 19.852], [7.776, 0.561, 19.346], [2.899, 4.069, 21.496], [0.492, 9.329, 23.501], [4.308, 9.328, 21.966], [6.812, 2.286, 19.684], [1.644, 0.578, 23.076], [9.369, 9.916, 10.151], [0.179, 7.582, 21.679], [5.275, 2.5, 18.251], [5.744, 9.331, 23.487], [8.183, 5.835, 23.427], [6.631, 8.271, 16.221], [8.153, 7.579, 21.472], [1.091, 7.777, 17.598], [6.214, 0.608, 17.981], [5.422, 0.582, 21.672], [10.339, 2.444, 17.709], [7.966, 7.523, 19.396], [6.838, 9.25, 19.409], [4.888, 10.042, 15.749], [8.684, 3.45, 17.599], [2.316, 4.883, 15.24], [7.232, 4.617, 12.378], [6.204, 6.962, 18.604], [8.782, 5.58, 15.636], [8.6, 7.447, 15.499], [3.623, 0.635, 17.621], [8.374, 8.94, 11.882], [8.959, 1.944, 14.086], [8.263, 1.011, 15.433], [0.834, 4.329, 17.722], [5.26, 9.343, 12.557], [8.156, 0.137, 12.528], [10.477, 9.28, 17.846]]}, "structure_after_r2SCAN": {"cell_angstrom": [10.5, 10.5, 29.0], "elements": "O O O O O Si Si O Si Si Si O Si Si O O O Si O Si Si O O Si Si Si O O O O O Si O O O O O O O O Si O O O Si O O O O O O O O Si O O O Si Si O Si Si Si O Si O Si O O O O O Hf O O O Hf O Hf O O O O O O O Hf O O O Hf Hf O O O O Hf O O O O O O Hf Hf O Hf O Hf O O Hf O O Hf Hf O O Hf O Hf O Hf O Hf O Hf O O Hf O Hf O O Hf O O O O O O O Hf Hf O O O O O O O U O U U O O O O U", "tags": "1010110000001111001011010011000100110011101000010101110010110100101101102112222212121122122122212121111111122221112221122112111222121212212112111111111111111111", "positions_angstrom": [[1.402, 7.976, 9.335], [6.463, 9.793, 5.496], [4.128, 0.527, 10.823], [7.145, 3.904, 5.877], [7.1, 2.3, 13.275], [9.242, 0.78, 9.229], [5.062, 9.721, 6.334], [4.737, 3.018, 6.42], [2.286, 0.317, 6.414], [1.471, 7.931, 7.683], [6.609, 5.971, 8.769], [3.157, 4.156, 8.15], [5.524, 5.613, 18.067], [2.361, 7.378, 10.522], [7.5, 8.108, 13.476], [1.872, 9.084, 14.234], [5.326, 6.929, 8.395], [5.747, 4.28, 6.612], [4.128, 7.729, 17.392], [3.699, 2.698, 7.61], [1.654, 0.182, 14.636], [5.385, 2.862, 11.25], [3.79, 0.089, 5.778], [4.332, 0.819, 15.749], [8.681, 3.822, 6.445], [6.807, 9.943, 8.763], [10.159, 8.712, 12.842], [5.028, 4.004, 13.554], [4.597, 8.189, 6.224], [6.177, 4.528, 8.163], [0.676, 4.201, 8.789], [4.194, 2.138, 10.412], [8.748, 3.639, 8.065], [8.982, 10.395, 5.557], [9.089, 4.647, 10.396], [6.747, 6.004, 10.334], [1.889, 9.407, 7.125], [8.011, 6.479, 8.049], [9.768, 2.132, 9.955], [7.598, 0.826, 9.108], [2.229, 4.313, 9.473], [4.516, 2.015, 8.829], [9.62, 9.06, 15.473], [9.978, 0.842, 7.773], [9.97, 1.032, 6.157], [5.452, 10.163, 7.873], [8.366, 7.775, 5.734], [2.788, 3.069, 10.446], [2.732, 6.909, 7.43], [5.268, 2.108, 15.856], [0.962, 0.732, 5.55], [0.416, 6.816, 14.396], [3.718, 8.33, 10.53], [1.018, 7.98, 13.393], [9.45, 2.54, 5.798], [2.49, 1.681, 7.287], [8.768, 6.903, 11.516], [7.912, 9.303, 6.075], [4.739, 9.522, 11.005], [6.261, 9.299, 10.178], [9.066, 6.73, 6.789], [8.0, 5.474, 11.217], [4.341, 6.862, 7.085], [4.889, 5.607, 6.18], [6.174, 3.406, 12.607], [9.337, 5.275, 6.107], [9.737, 3.637, 9.332], [0.628, 0.849, 13.626], [0.046, 7.358, 7.119], [2.504, 5.763, 10.19], [1.766, 7.461, 12.043], [7.828, 9.237, 7.709], [9.813, 9.127, 21.632], [9.162, 5.559, 19.469], [9.78, 3.217, 12.628], [0.426, 0.378, 21.353], [7.144, 7.377, 22.724], [5.993, 2.127, 23.163], [4.553, 2.125, 21.643], [3.185, 9.119, 23.105], [9.571, 0.279, 17.714], [0.741, 5.628, 23.169], [3.129, 0.89, 14.664], [5.993, 5.631, 23.163], [1.799, 9.328, 18.982], [5.382, 5.552, 16.47], [7.145, 3.878, 22.729], [3.184, 5.622, 23.117], [10.669, 3.017, 15.33], [0.426, 3.876, 21.356], [9.81, 2.128, 21.635], [2.942, 7.472, 18.924], [3.148, 0.376, 21.158], [5.673, 3.875, 21.347], [3.184, 2.118, 23.122], [9.561, 2.139, 19.515], [9.812, 5.628, 21.632], [9.735, 8.905, 19.452], [0.741, 2.125, 23.172], [1.135, 0.316, 16.224], [4.381, 9.235, 19.452], [6.416, 4.267, 18.348], [4.446, 5.767, 19.321], [5.704, 8.946, 17.709], [0.583, 4.874, 15.701], [3.872, 3.757, 17.607], [5.614, 8.467, 14.265], [5.674, 7.374, 21.337], [4.556, 5.624, 21.642], [3.151, 7.363, 21.157], [8.432, 2.131, 23.101], [8.299, 3.729, 19.038], [1.643, 1.955, 18.718], [9.307, 7.422, 17.303], [1.893, 7.373, 22.742], [1.891, 3.872, 22.748], [8.401, 3.877, 21.144], [1.905, 5.816, 19.161], [4.291, 5.14, 14.931], [8.401, 0.382, 21.144], [7.142, 0.378, 22.726], [4.55, 6.897, 14.107], [2.988, 0.491, 19.093], [8.432, 9.128, 23.093], [2.522, 3.956, 18.952], [4.259, 2.056, 19.551], [7.978, 0.486, 19.061], [3.148, 3.865, 21.164], [0.742, 9.125, 23.17], [4.558, 9.124, 21.635], [6.973, 2.171, 19.38], [1.893, 0.373, 22.744], [9.474, 9.877, 10.053], [0.429, 7.378, 21.348], [5.449, 2.386, 17.897], [5.993, 9.127, 23.156], [8.433, 5.631, 23.096], [6.878, 8.097, 15.967], [8.403, 7.375, 21.141], [1.393, 7.692, 17.146], [6.394, 0.43, 17.742], [5.671, 0.377, 21.341], [10.576, 2.178, 17.258], [8.34, 7.367, 19.093], [7.204, 9.102, 19.153], [5.031, 9.848, 15.594], [8.852, 3.12, 17.261], [2.368, 4.94, 15.071], [7.245, 4.672, 12.364], [6.537, 6.895, 18.336], [8.922, 5.508, 15.355], [8.773, 7.399, 15.213], [3.807, 0.691, 17.305], [8.472, 8.91, 11.712], [9.224, 1.981, 13.787], [8.726, 1.006, 15.199], [0.939, 4.09, 17.498], [5.224, 9.332, 12.515], [8.266, 0.109, 12.324], [10.754, 9.143, 17.51]]}, "run_times": ["melt and quench of 2 cells with the learned potential PET-MAD, 64 runs (160 atoms): 1,976 to 4,891 s each on 4 vCPUs (AMD EPYC, Intel Xeon).", "r²SCAN relaxation, 128 runs (160 atoms): 357 to 4,882 s each on 16 vCPUs (AMD EPYC, Intel Xeon).", "HSE06 single point, 4 runs (160 atoms): 571 to 777 s each on 16 vCPUs (AMD EPYC)."]}